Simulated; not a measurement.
{"formula": "KIO4", "space_group": "I4_1/a", "property": "point defect", "of": {"defect": "O vacancy"}, "method": {"name": "HSE06 supercell at one k-point, with the atoms held where r²SCAN left them after a search in PBEsol, and corrected for its size", "program": "VASP 6.6.1, with our DFT code for the band gap and the permittivities, and pydefect 0.10.1 for the correction", "known_error": "Seven anion vacancies' levels were 0.5 eV from measured ones on average."}, "notes": ["Charges from +2 to 0 were calculated, in a supercell of 60 atoms whose images lie 11.0 Å apart. There, at one mean-value k-point, away from Γ, VASP relaxed five defect structures with PBEsol, and then, with r²SCAN, the best at each charge that the defect held. A relaxation stops, often at its first step in the second functional, once it is predicted to gain under 4 meV more in the first or 8 meV in the second, and that gain is counted. One that runs out of steps may have up to 50 meV left. The size correction (after Kumagai and Oba) uses a static permittivity of 5.4 to 5.9 by axis.", "The remaining notes are on the crystal's structure and ground state.", "The gap in r²SCAN is typically 20 to 30% too narrow, by our tests."], "caution": "Some of these results are doubtful; see the notes after them.", "values": {"host_band_gap_eV": 4.44, "stable_charges": [1, 0], "further_charges_may_be_stable": true, "transition_levels": [{"charges": "+1/0", "above_valence_band_eV": 1.0, "below_conduction_band_eV": 3.44}]}, "structure": {"origin_choice": 2, "cell": {"a": 5.746, "c": 12.481}, "sites": [["K", "4a", 0, 0.25, 0.125], ["I", "4b", 0, 0.25, 0.625], ["O", "16f", 0.1334, 0.0314, 0.7046]], "relaxed_in": "r²SCAN", "starting_structure": "a calculated one from the Materials Project"}, "ground_state": {"method": "r²SCAN", "program": "our DFT code", "energy_above_hull_meV_per_atom": 78, "magnetic_order": "none"}, "notes_on_the_results": {"notes": ["VASP then ran HSE06 on two of the defect's structures and on the perfect cell, with the atoms held. Those are the states that were stable in r²SCAN or might become so, and the hybrid hasn't tested any other charge. The valence-band top is the perfect cell's highest level, moved by r²SCAN's step from its k-point to the true top, and the gap of 4.4 eV is HSE06's by our DFT code. These values leave out spin–orbit coupling, which hardly changes the ground state's gap.", "As the Fermi level rises through the gap, the defect's charge goes from +1 to 0. (+1/0) lies 1.00 eV above the valence-band top and 3.44 eV below the conduction-band bottom. No negative state was found to be stable in the gap.", "Counting from the valence-band top, the study from r²SCAN's energies, in the same gap, has (+1/0) at 1.24 eV.", "At a charge of +1, with one unpaired electron and 76% of the atoms' spin on three O, its nearest I (at first 1.78 Å away) moves about 0.1 Å outwards. At a charge of 0, its nearest I (at first 1.78 Å away) moves by under 0.05 Å on average.", "At a charge of +1, HSE06 leaves a force of 0.9 eV/Å, net of any in the perfect cell, on an atom, so that state might gain up to some tenths of an eV by relaxing.", "No run was made at a negative charge, since the search stops where PBEsol shows no level of the defect's own for more electrons, so such a state isn't ruled out.", "HSE06 often makes so wide a gap too narrow, by a few tenths of an eV or, in the widest, by over 2 eV, so levels may lie further from one edge or both than is given, and one just inside the true gap may be missed."]}, "run_times": {"this_property": ["Our DFT code, r²SCAN single point (12 atoms, 4×4×4 k-mesh): 11 s on 4 vCPUs (Intel Xeon).", "Our DFT code, HSE06 single point with band energies (12 atoms, 32 k-points, bands at 1 k-point): 17 s on 16 vCPUs (AMD EPYC).", "Our DFT code, r²SCAN single point with band energies (12 atoms, 5×5×5 k-mesh, bands at 4 k-points): 13 s on 4 vCPUs (Intel Xeon).", "Our DFT code, r²SCAN DFPT Γ-point phonons, permittivity and Born charges with their ground state (12 atoms, 4×4×4 k-mesh, further k-points of its own for the field's response): 17 s on 16 vCPUs (AMD EPYC).", "pydefect, finite-size charge corrections, 7 runs: 2 s each on 4 vCPUs (AMD EPYC), summing to 14 s.", "Its runs, timed or not, include those on the perfect crystal, and the semilocal search for the defect's structures."]}}